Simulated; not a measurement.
{"formula": "Sc2Mn5AlB2", "space_group": "P4/mbm", "property": "magnetic ground state among collinear orders", "method": {"name": "r²SCAN", "program": "dft", "known_error": "On metals of V to Ni other than oxides and halides in our tests, it told rightly whether a magnet has a net moment or is an antiferromagnet in 82 of 96, made strong magnets' net moments 14% too large on average, and gave moments to 13 of 22 that have no magnetic order. Its competing phases and elements may have used any of our builds. Put on one zero, their energies agreed within 0.13 meV per atom in nine of ten, but about one magnetic run in fifty ended in another state."}, "notes": ["The moments are spins alone, and a site's is that within a sphere whose radius is about 0.4 of its atom's shortest bond.", "A label such as Mn1 counts that element's sites, in the structure's order.", "Moments that are too large can reverse the polarisation's sign, as they do in iron.", "In our tests r²SCAN made most magnetic metals' net moments too large, a few by over half. A weak moment can be several times too large, and even a large one may not be real."], "caution": "Some of these results are doubtful; see the notes after them.", "values": {"magnetic_order": "ferromagnetic", "kind_of_order_is_decided_in_this_method": false, "net_moment_μB_per_formula_unit": 12.23, "magnetisation_T": 1.1, "site_moments_μB": {"Sc": -0.35, "Mn1": 2.35, "Mn2": 2.74, "Al": -0.11, "B": -0.25}, "spin_polarisation_at_fermi_level_percent": -40, "list_of_orders": [{"order": "parallel spins", "energy_meV_per_magnetic_atom": 0}, {"order": "spins opposed in none of the Mn1–Mn2 pairs at 2.61 Å, all of the Mn2–Mn2 pairs at 3.01 Å and all of the Mn1–Mn1 pairs at 3.12 Å", "energy_meV_per_magnetic_atom": 6.6}, {"order": "spins opposed in none of the Mn1–Mn2 pairs at 2.61 Å, all of the Mn2–Mn2 pairs at 3.01 Å and none of the Mn1–Mn1 pairs at 3.12 Å", "energy_meV_per_magnetic_atom": 30}, {"order": "spins opposed in all of the Mn1–Mn2 pairs at 2.61 Å, none of the Mn2–Mn2 pairs at 3.01 Å and none of the Mn1–Mn1 pairs at 3.12 Å", "energy_meV_per_magnetic_atom": 57}]}, "structure": {"cell": {"a": 9.129, "c": 3.114}, "sites": [["Sc", "4g", 0.1759, 0.6759, 0], ["Mn", "2c", 0, 0.5, 0.5], ["Mn", "8j", 0.0694, 0.2231, 0.5], ["Al", "2a", 0, 0, 0], ["B", "4g", 0.3815, 0.8815, 0]], "relaxed_in": "r²SCAN", "starting_structure": "a calculated one from the Alexandria database"}, "ground_state": {"method": "r²SCAN", "program": "dft", "energy_above_hull_meV_per_atom": 63}, "notes_on_the_results": {"notes": ["By their coarse meshes of k-points, the list's energies can be several meV off.", "The polarisation is averaged over about 0.1 eV, and is negative since it favours the minority spin.", "The magnetic order is undecided, since the lowest states are too close to rank with confidence. One of them has opposed spins and no net moment, and the values are for another. The opposed moments on Sc are too small to count in the order's name, and over 0.5 μB they would make it ferrimagnetic.", "This is the lowest state found from 20 collinear starts. The list's distances and energies, per Mn, are from rougher runs with fewer k-points, on the structure relaxed from parallel spins. With the two compared states relaxed and with the full k-points, the best other state lies 1.8 meV per Mn higher. The list leaves out further states, from +48 up."]}}